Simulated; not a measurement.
{"formula": "Mn2Fe", "space_group": "I4/mmm", "property": "magnetocrystalline anisotropy and orbital moments", "method": {"name": "r²SCAN with spin–orbit coupling, in the projected form, by second variation, summed by tetrahedra", "program": "dft", "known_error": "On 20 ferromagnetic metals in our tests, given their measured structures and orders, it had the measured easy direction for 16 and the anisotropy constant within a factor of two for 10, but another order can reverse its sign. r²SCAN has no unique form for spins that can tilt. On 60 random magnets with small cells, in the DFT code but with smearing, older PAW data and coarser k-meshes, the spin–orbit part in its multicollinear form, which we trust less, differed from the projected form's by a median of 21%, and had the other sign for 6. In the projected form, second variation came within 10% of self-consistent runs for 56 of the 58 of those that had both."}, "notes": ["In the calculated order, spins are parallel out to 2.67 Å, and opposed in all of the Mn–Mn pairs at 2.75 Å and in none of the Fe–Fe pairs at 3.77 Å. The real crystal's pattern can be another.", "The anisotropy is for 0 K, and includes the dipolar energy. We haven't tested the orbital moments against measurements.", "The remaining notes are on the crystal's structure and ground state.", "r²SCAN puts the magnetic metals Cr, Fe and Co too low in energy beside many of their compounds, so one that has been made can seem unstable, most of all where that element is among its competing phases.", "r²SCAN can give a metal moments that are too large, or that the real one lacks, and can choose the wrong order.", "r²SCAN's large moments on Mn made several metals' volumes over 5% too large in our tests."], "values": {"anisotropy_constant_MJ_per_m3": -3.03, "anisotropy_energy_meV_per_magnetic_atom": -0.26, "easy_plane_at_right_angles_to": "c", "direction_is_clear_of_the_k_point_error": true, "orbital_moments_μB": {"spins along c": {"Mn": 0.001, "Fe": 0.043}, "spins along a": {"Mn": 0.005, "Fe": 0.046}}}, "structure": {"cell": {"a": 2.666, "c": 11.543}, "sites": [["Mn", "4e", 0, 0, 0.3366], ["Fe", "2a", 0, 0, 0]], "relaxed_in": "r²SCAN", "starting_structure": "a calculated one from the Alexandria database"}, "ground_state": {"method": "r²SCAN", "program": "dft", "energy_above_hull_meV_per_atom": 84, "magnetic_order": "antiferromagnetic"}, "notes_on_the_results": {"notes": ["Spin–orbit coupling is added to the collinear state by second variation. In r²SCAN the spin moments within atomic spheres are Mn ±3.62, Fe ±2.97 μB. The magnetic atoms are taken to be those of Mn and Fe.", "The spins lie in the plane at right angles to c. Along c they cost 0.259 meV per magnetic atom more, so K = −3.03 MJ/m³, to within about 0.01 from the k-points and how they are summed.", "In meV per magnetic atom, the energy along a less that along c is made of −0.022 from spin–orbit coupling in second variation with smearing, +0.002 from removing the smearing and −0.239 from the dipolar fields between the atoms (without a sample's shape). Half the change in each element's spin–orbit energy is Mn +0.001, Fe −0.021. That splits what two elements cause together equally between them, and would add up to the first part if second order were exact.", "Orbital moments are means over a site's atoms, projected on orthogonalised (Löwdin) atomic orbitals, in second variation, and positive where parallel to the atom's spin.", "The dipolar part is summed over the spin density of the run without spin–orbit coupling. It leaves out each atom's field on itself, taking an atom to be all the points that lie nearest to it.", "In its projected form, r²SCAN sees the spin density only along the direction that is being tested, so a tilt of the spins away from that direction has no exchange field.", "The finest k-mesh has 5,184 points. The directions' energies are summed on it by tetrahedra, which have no smearing but converge more slowly with the k-mesh. The density, the spin and orbital moments and the elements' shares have a Gaussian smearing of 0.1 eV. The PAW data and the cutoff, of 561 eV, are the defaults of the DFT code."]}, "run_times": {"this_property": ["r²SCAN single point (6 atoms, 648 k-points, spin-polarised): 28 s on 4 vCPUs (Intel Xeon).", "NumPy and SciPy, dipolar sum over the spin density: 9 s on 4 vCPUs (Intel Xeon).", "r²SCAN single point with force-theorem magnetic anisotropy, continued from the converged state (6 atoms, 648 k-points, 5,184-point k-mesh for the non-self-consistent bands, spin-polarised): 6.0 min on 4 vCPUs (Intel Xeon).", "Together these used 26 vCPU-minutes."]}}